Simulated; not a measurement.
{"formula": "Li7Sn3", "space_group": "P2_1/m", "property": "Seebeck coefficient against doping and temperature", "of": {"carriers": "electrons"}, "method": {"name": "Boltzmann equation at a constant relaxation time, on HSE06's bands with spin–orbit coupling, as our own script fitted them to its levels and r²SCAN's", "program": "The DFT code and BoltzTraP2 26.3.1", "known_error": "In our tests on five undoped semimetals at 300 K, it had the wrong sign in two, and missed the measured coefficients by 8 to 79 μV/K, while it gave another, Fe₂VAl, a false gap of about 1 eV. In later tests with the DFT code on ScAs and WSi₂, whose bands overlap by over 1 eV, it had the right signs, and missed their small coefficients by up to 7 μV/K. Our only test on a doped crystal whose bands overlap by over 0.1 eV in r²SCAN was Cu₃SbSe₄, which is really a semiconductor, and there it missed measured coefficients by up to 370 μV/K."}, "notes": ["Each mass is that of one parabolic band with as many electrons and the same conductivity or Seebeck coefficient. Those are of the electrons alone, and count the undoped crystal's own among them. The Seebeck mass is null where no such band was found.", "The values without an axis are for grains of all orientations side by side. In so low a symmetry the axes are the conductivity's principal ones, which are found anew at each doping and temperature.", "While one sign of carrier conducts, the coefficient depends on how the relaxation time changes with energy, and not on its length. The second set of values has scattering in proportion to the density of states, which in doped crystals missed measurements by more, nearly always falling short, and sometimes had the wrong sign. Among undoped semimetals it had the measured sign in CoSi, NbP, NbAs, TaAs and ScAs, but on r²SCAN's bands not in Fe₂VAl.", "Doping only moves the Fermi level in the static crystal's bands, which is crude at 10²¹ per cm³. Phonon drag and polarons are left out, and whether the crystal can be so doped or so heated isn't calculated."], "caution": "Some of these results are doubtful; see the notes after them.", "structure": {"cell": {"a": 8.52, "b": 4.726, "c": 9.409, "beta": 106.06}, "sites": [["Li", "2e", 0.0041, 0.25, 0.3779], ["Li", "2e", 0.1858, 0.25, 0.1648], ["Li", "2e", 0.2026, 0.25, 0.6801], ["Li", "2e", 0.4005, 0.25, 0.9852], ["Li", "2e", 0.3994, 0.25, 0.4644], ["Li", "2e", 0.6042, 0.25, 0.2756], ["Li", "2e", 0.9936, 0.25, 0.8705], ["Sn", "2e", 0.5975, 0.25, 0.7745], ["Sn", "2e", 0.8026, 0.25, 0.5681], ["Sn", "2e", 0.8036, 0.25, 0.0827]], "relaxed_in": "r²SCAN", "starting_structure": "a measured one from the Crystallography Open Database"}, "values": {"seebeck_coefficient_microvolt_per_K": null}, "ground_state": {"method": "r²SCAN", "program": "dft", "energy_above_hull_meV_per_atom": 0, "magnetic_order": "none"}, "notes_on_the_results": {"notes": ["The interpolation misses further points by about 15 meV, which is more than our check allows. So the figures are only a guide, and aren't counted as this crystal's values.", "The bands are r²SCAN's, corrected by a fit to HSE06's own levels at 36 k-points. Near the edges the fit misses a point that is left out of it by about 4 meV, on average.", "The bands have an overlap of 2.55 eV, against an overlap of 2.36 eV in r²SCAN with spin–orbit coupling. A narrow gap or an overlap can change much with the method, and these results with it. HSE06 was made self-consistent on a thin k-mesh, which can widen a narrow gap by about 0.05 eV.", "Within 0.3 eV of their bottom, the conduction bands have minima at a point near k = (0.37, 0.5, −0.6) (2 valleys) and at the zone-boundary point k = (0, 0.5, 0.5) (one valley, 0.03 eV higher). Here k is in the reciprocal axes of the conventional cell. Valleys with a barrier of under 15 meV between them count as one.", "BoltzTraP2 interpolated the bands from 765 k-points that symmetry leaves distinct, and misses further points in and around the overlap by about 15 meV.", "If the real crystal has a gap, even HSE06 may leave it too narrow or closed, since the structure was relaxed without one, which can move the bonds that set it.", "The undoped crystal's own electrons and holes change the coefficient by 10 μV/K or more up to 10²¹ per cm³ at 300 K, up to 10²¹ at 600 K and up to 10²¹ at 900 K, and the second set's often at heavier doping and lower temperature too. Those values, of which some even have their sign reversed, hang on the overlap, and on giving electrons and holes the same relaxation time.", "The undoped values hang on the overlap, and the coefficient above all on the assumption that electrons and holes have the same relaxation time.", "No doping that was calculated gives the coefficient the carriers' own sign, so they have no power factor."]}, "run_times": {"this_property": ["r²SCAN+SOC single point with band energies, 13 runs (20 atoms, 144 k-points): from 28 s (bands at 6 k-points) to 1.7 min (bands at 87 k-points) on 16 vCPUs (AMD EPYC), summing to 12 min.", "Gaussian-process model of a hybrid's correction to the bands, 3 runs: 1 s each on 4 vCPUs, summing to 3 s.", "HSE06+SOC single point with band energies, 2 runs (20 atoms, 12 k-points, light settings): 2.2 min (bands at 12 k-points) and 2.4 min (bands at 18 k-points) on 16 vCPUs (AMD EPYC).", "BoltzTraP2, band interpolation and Boltzmann transport (20 atoms, 18 bands, 765 irreducible k-points): 22 s on 4 vCPUs (Intel Xeon).", "BoltzTraP2, band interpolation and search for valleys (20 atoms, 18 bands, 765 irreducible k-points): 13 s on 4 vCPUs (Intel Xeon).", "Together these used 4.6 vCPU-hours."]}}